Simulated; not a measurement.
{"reaction": "Pt(C2H4)(CO)3 → Pt(C2H4)(CO)2 + CO", "what": "Loss of CO from tricarbonyl(ethylene)platinum as a neutral molecule, in the gas", "ligands": {"C2H4": "ethylene", "CO": "carbonyl"}, "about": "Each species is calculated as one uncharged molecule in vacuum, in its lowest form found, whatever its form in a real solid, liquid or vapour. Molecules are chosen to fill series, and some have never been made.", "series": ["Loss of CO from Pt(CO)3Z (Z neutral) as a neutral molecule, in the gas"], "method": {"program": "The DFT code, in Gaussian basis sets, with all electrons and scalar relativity (X2C).", "structures": "Shapes, conformers and spins were searched with the learned potential OrbMol-v2. The lowest few of each spin were then relaxed in PBE0-D3(BJ), which also gave the harmonic vibrations. That used x2c-TZVPPall on C and H, and the energies' basis on other atoms.", "energies": "Single points on those structures, each with a search for lower electronic states, in x2c-TZVPPall (quadruple zeta from K on) with added diffuse functions, and with no counterpoise correction. Open shells are unrestricted, and so is a singlet where that lowers it. Each species has the spin that is lowest in ωB97M-V, which is the main method. ωB97M(2) is a double hybrid.", "CCSD(T)": "On restricted Hartree–Fock orbitals, in x2c-TZVPPall, plus MP2's change on going to x2c-QZVPPall with added diffuse functions. Hf to Hg instead have cc-pwCVTZ-PP and cc-pwCVQZ-PP, with core potentials. The valence is correlated, with any shells just under it, and the rest is frozen. It isn't extrapolated to a complete basis.", "thermal_terms": "An ideal gas at 1 bar, of rigid rotors with PBE0-D3(BJ)'s unscaled harmonic vibrations. The entropy of modes under about 100 cm⁻¹ is damped by Grimme's formula. Only one conformer counts, so entropies and free energies of floppy molecules are rough. All the methods share these terms, and the spin–orbit shift.", "charges_and_bond_orders": "Intrinsic charges and spin populations come from the DFT code's own form of intrinsic atomic orbitals, and bond orders are Wiberg–Mayer indices in similar orbitals.", "spin_orbit_coupling": "Its shift is that of self-consistent two-component PBE0, in a triple-zeta basis with spin–orbit core potentials on heavy atoms. A light degenerate radical has its first-order lowering instead, and a free F, Cl or Br atom has its hydride's shift plus that lowering (an atom's from the DFT code's built-in PBE atom)."}, "check_against_measurements": "This reaction counts as unchecked, as the check had too few cases like it. On 25 measured binding enthalpies of neutral ligands (mostly CO on transition metals, and amines and ethers on group 13), ωB97M-V is off by a mean of 13 kJ/mol (12%), and misses the marks that were set beforehand.", "check_of_the_search": "Of 139 random reactions that were searched again, with 2.5 times the effort and other random starts, 0 of 263 species and 2 of 32 saddles came out over 4 kJ/mol lower. The largest fall in a barrier was 41 kJ/mol (13%). The reaction enthalpies moved by a mean of 0.1 kJ/mol (0.04%). That leaves out 1 whose repeat hadn't ended.", "products_less_reactants": {"enthalpy_at_298_K_kJ_per_mol": {"ωB97M-V": 4.9, "PBE0-D3(BJ)": 20.6, "r²SCAN-D4": 31.5, "ωB97M(2)": 15.8, "CCSD(T)": 2.0}, "agreement": "The 5 values leave its sign open, as at least one is within 4 kJ/mol of zero. They span 29 kJ/mol, or 606% of ωB97M-V's.", "its_parts_kJ_per_mol": {"ωB97M-V electronic energy": 9.0, "spin–orbit shift": 1.2, "PBE0-D3(BJ) zero-point energy": -5.4, "heating to 298 K": 0.0}, "PBE0-D3(BJ)_entropy_at_298_K_J_per_mol_K": 127, "ωB97M-V_Gibbs_energy_at_1_bar_kJ_per_mol": {"298 K": -33, "500 K": -61, "700 K": -88}, "D3(BJ)_dispersion's_part_of_PBE0's_value_kJ_per_mol": 8.8}, "the_broken_bond_in_PBE0-D3(BJ)": {"ligand": "CO", "distances_Å": {"Pt–C": 1.949}, "bond_order": 0.71, "relaxed_force_constant_N_per_m": 195, "ligand's_intrinsic_charge_e": -0.24, "ligand's_Bader_charge_e": -0.12, "electronic_energy_to_part_the_unrelaxed_fragments_kJ_per_mol": 145, "their_relaxation_afterwards_kJ_per_mol": {"the rest": -119, "the ligand": -1}}, "ceilings_on_the_rate": {"method": "A rough ceiling, as no path was searched: the equilibrium constant, times the rate at which the two products would rejoin if every collision of hard spheres 5 Å across did so, and at most kT/h. A barrier to rejoining, a change of spin or the need to line up makes the real rate lower, perhaps by powers of ten. It's the forward rate alone, in the high-pressure limit, so a small molecule at a reactor's pressure can be far slower, and a surface far faster. The rates aren't checked against measurements, and an error of 10 kJ/mol changes one 8-fold at 300 °C. The methods share their entropies, whose error can be tenfold too, and isn't in the spread.", "200 °C": "In every method it's at the cap that kT/h sets, 10^13.0 per s, so the energies don't limit it.", "300 °C": "In every method it's at the cap that kT/h sets, 10^13.1 per s, so the energies don't limit it.", "400 °C": "In every method it's at the cap that kT/h sets, 10^13.1 per s, so the energies don't limit it."}, "species": [{"species": "Pt(C2H4)(CO)3", "name": "tricarbonyl(ethylene)platinum", "formula": "C5H4O3Pt", "spin": "singlet", "starts_relaxed": {"by the learned potential": 24, "by DFT, until clearly higher": 1}, "in_PBE0-D3(BJ)": {"bonds_to_the_centre": [{"ligand": "C2H4", "count": 1, "binds": "by 2 of its 2 possible donor atoms", "distances_Å": {"Pt–C": [2.317, 2.317]}, "sum_of_those_bonds'_orders": 0.54, "ligand's_intrinsic_charge_e": -0.13}, {"ligand": "CO", "count": 2, "distances_Å": {"Pt–C": 1.922}, "bond_order": 0.76, "relaxed_force_constant_N_per_m": 253, "ligand's_intrinsic_charge_e": -0.22}, {"ligand": "CO", "count": 1, "distances_Å": {"Pt–C": 1.949}, "bond_order": 0.71, "relaxed_force_constant_N_per_m": 195, "ligand's_intrinsic_charge_e": -0.24}], "angles_degrees": {"C–Pt–C": [108, 114, 115], "C–Pt–C2H4": [100, 109, 110]}, "centre's_charge_e": {"intrinsic": 0.81, "Bader": 0.3}, "dipole_moment_D": 2.35, "highest_filled_level_eV": -7.02, "orbital_gap_eV": 6.07, "zero_point_energy_kJ_per_mol": 203.0, "entropy_at_298_K_J_per_mol_K": 450, "strongest_harmonic_infrared_bands_[cm⁻¹,km/mol]": [[321, 31], [354, 50], [502, 22], [2117, 2214], [2166, 297]], "atoms_Å": "Pt 0.000 0.000 0.000; C 2.130 -0.873 0.259; C 2.030 0.216 1.097; H 2.000 -1.875 0.644; H 2.621 -0.788 -0.701; H 1.817 0.080 2.149; H 2.438 1.176 0.810; C -1.023 0.861 1.380; O -1.656 1.359 2.183; C 0.313 1.125 -1.561; O 0.423 1.783 -2.481; C -0.823 -1.694 -0.386; O -1.343 -2.682 -0.608"}}, {"species": "Pt(C2H4)(CO)2", "name": "dicarbonyl(ethylene)platinum", "formula": "C4H4O2Pt", "spin": "singlet", "starts_relaxed": {"by the learned potential": 24, "by DFT, until clearly higher": 1}, "in_PBE0-D3(BJ)": {"bonds_to_the_centre": [{"ligand": "C2H4", "count": 1, "binds": "by 2 of its 2 possible donor atoms", "distances_Å": {"Pt–C": [2.12, 2.121]}, "sum_of_those_bonds'_orders": 0.92, "ligand's_intrinsic_charge_e": -0.35}, {"ligand": "CO", "count": 2, "distances_Å": {"Pt–C": 1.91}, "bond_order": 0.79, "relaxed_force_constant_N_per_m": 281, "ligand's_intrinsic_charge_e": -0.13}], "angles_degrees": {"C–Pt–C": [109], "C–Pt–C2H4": [125]}, "centre's_charge_e": {"intrinsic": 0.6, "Bader": 0.32}, "dipole_moment_D": 1.0, "highest_filled_level_eV": -7.53, "orbital_gap_eV": 5.57, "zero_point_energy_kJ_per_mol": 184.2, "entropy_at_298_K_J_per_mol_K": 380, "strongest_harmonic_infrared_bands_[cm⁻¹,km/mol]": [[365, 80], [404, 58], [1213, 32], [2128, 1133], [2177, 510]], "atoms_Å": "Pt 0.000 0.000 0.000; C 1.731 -1.198 -0.261; C 1.552 -0.913 1.118; H 1.485 -2.182 -0.644; H 2.497 -0.677 -0.824; H 1.171 -1.681 1.782; H 2.184 -0.176 1.602; C -1.101 0.895 1.279; O -1.758 1.427 2.037; C -0.710 0.270 -1.752; O -1.135 0.430 -2.793"}}, {"species": "CO", "name": "carbon monoxide", "formula": "CO", "smiles": "[C-]#[O+]", "spin": "singlet"}], "run_times": ["search over shapes, conformers and spins, with the learned potential OrbMol-v2, 3 runs (2 to 13 atoms): 11 to 77 s each on 4 vCPUs (AMD EPYC, Intel Xeon).", "PBE0-D3(BJ) relaxations and vibrations, in the DFT code, 2 runs (11 to 13 atoms): 167 to 358 s each on 8 vCPUs (AMD EPYC).", "single points in four functionals, with PBE0's charges and bond orders, in the DFT code, 2 runs (11 to 13 atoms): 99 to 149 s each on 8 vCPUs (AMD EPYC).", "PBE0-D3(BJ) relaxations and vibrations, in the DFT code (2 atoms): 6 s on 4 vCPUs (AMD EPYC).", "single points in four functionals, with PBE0's charges and bond orders, in the DFT code (2 atoms): 9 s on 4 vCPUs (AMD EPYC).", "PBE0 single points without and with spin–orbit coupling, in the DFT code (13 atoms): 12 s on 8 vCPUs (AMD EPYC).", "CCSD(T) in a triple-zeta basis, and MP2 in a quadruple-zeta one, in the DFT code, 2 runs (11 to 13 atoms): 136 to 419 s each on 16 vCPUs (AMD EPYC).", "PBE0 single points without and with spin–orbit coupling, in the DFT code, 2 runs (2 to 11 atoms): 3 to 15 s each on 4 vCPUs (AMD EPYC).", "CCSD(T) in a triple-zeta basis, and MP2 in a quadruple-zeta one, in the DFT code (2 atoms): 3 s on 4 vCPUs (AMD EPYC).", "PBE0-D3(BJ) single points of the two unrelaxed fragments, in the DFT code (11 atoms): 14 s on 4 vCPUs (AMD EPYC)."]}